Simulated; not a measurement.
{"formula": "Er", "space_group": "P6_3/mmc", "property": "relaxed structure and ground state", "method": {"name": "LAK", "program": "VASP 6.6.1", "in_general": "The crystal is relaxed with density functional theory in VASP, a plane-wave PAW code, using LAK, a meta-GGA functional, with spin. DFT starts from a learned potential's guess (PET-MAD or PET-OMat) where that lies near the starting structure, and from the starting structure too where the guess goes far. A few collinear magnetic orders are tried wherever a moment survives, and the relaxation keeps the starting symmetry unless such an order lowers it. All this is at 0 K, for perfectly ordered crystals, without zero-point energy, spin–orbit coupling, a Hubbard U or long-range dispersion forces. VASP gives the energies, forces and stresses, and our own optimiser moves the atoms and the cell, with the stress corrected for the finite cutoff.", "caveats": ["Holding 4f in the core can leave false steps in formation energy against La and Lu, which keep it in the valence. We haven't measured them in LAK. A frozen 4f shell overstates the lanthanides' contraction. In our r²SCAN tests against measured cells, insulators' volumes were typically 2% too large with Pr or Nd and 1 to 2% too small with Dy to Tm, against 0.5% too large with Y, La or Lu.", "Our PAW files hold the 4f electrons of Er in the core, as those of a trivalent ion, so its 4f moments and levels are left out unless a method treats that shell by name."]}, "notes": ["Er is calculated as trivalent, with its 4f electrons held in the core, so their moment and levels are left out.", "Holding 4f in the core can leave false steps in formation energy against La and Lu, which keep it in the valence. We haven't measured them in LAK. A frozen 4f shell overstates the lanthanides' contraction. In our r²SCAN tests against measured cells, insulators' volumes were typically 2% too large with Pr or Nd and 1 to 2% too small with Dy to Tm, against 0.5% too large with Y, La or Lu."], "structure": {"cell": {"a": 3.602, "c": 5.82}, "sites": [["Er", "2c", "1/3", "2/3", 0.25]], "relaxed_in": "LAK", "starting_structure": "a measured one from the Crystallography Open Database", "before_relaxation": {"space_group": "P6_3/mmc", "cell": {"a": 3.559, "c": 5.587}, "sites": [["Er", "2c", "1/3", "2/3", 0.25]]}}, "values": {"volume_Å3_per_atom": 32.71, "density_g_per_cm3": 8.49, "formation_energy_eV_per_atom": 0.0, "band_gap_eV": 0.0, "magnetic_order_without_4f_moments": "ferromagnetic", "net_spin_moment_without_4f_moments_μB_per_formula_unit": 0.66, "largest_atomic_spin_moment_without_4f_moments_μB": 0.38}, "measured": ["Measured at an unlisted temperature: a = 3.559 Å and c = 5.587 Å (Spedding et al., Acta Crystallographica, 1956; COD 9010995). The relaxed volume is 6.7% larger."], "notes_on_the_results": {"notes": ["Relaxed Er: space group P6_3/mmc, 2 atoms in the primitive cell, 32.71 Å³ per atom, 8.49 g/cm³", "Neighbours: Er has 12 Er (6 at 3.58 and 6 at 3.60 Å) [anticuboctahedron].", "Formation energy: 0.000 eV per atom, from hcp Er (space group P6_3/mmc, with weak ferromagnetic 5d moments in LAK).", "Magnetism: ferromagnetic, with a net moment of 0.66 μB per formula unit (μ₀M = 0.235 T). The moments within atomic spheres, whose radii are about 0.4 of each atom's shortest bond and so grow with it, are Er 0.38 μB. Er's 4f moment is left out, since its 4f electrons are held in the core.", "This is the lowest state found from seven collinear starts. On the structure relaxed from parallel spins, rougher runs with fewer k-points give the states these energies in meV per Er, by the share of Er–Er pairs that are opposed: parallel, 0; half at 3.58 Å, +8.8; no moments, +59. With each relaxed and with the full k-points, the best other state lies 9.9 meV per Er higher.", "Band gap (LAK): none, so it is a metal. The density of states at the Fermi level, averaged over about 0.1 eV, is 0.74 per eV per atom. Its spin polarisation is 12%, in favour of the minority spin."]}, "run_times": {"this_calculation": ["VASP, LAK single point, 10 runs (light settings): from 32 s (2 atoms, 100 k-points, spin-polarised) to 11 min (4 atoms, 378 k-points, spin-polarised) on 4 vCPUs (AMD EPYC), summing to 30 min.", "VASP, LAK single point (4 atoms, 576 k-points, spin-polarised, light settings): 7.4 min on 16 vCPUs (AMD EPYC).", "The learned potential PET-OMat, finite-difference Hessian to precondition DFT's relaxation, 3 runs: from 8 s to 11 s (both of those: 2 atoms) on 4 vCPUs (Intel Xeon), summing to 27 s.", "VASP, LAK relaxation (2 atoms, 968 k-points, spin-polarised, 5 steps): 7.8 min on 4 vCPUs (AMD EPYC).", "VASP, LAK relaxation, 3 runs (spin-polarised, 3 steps): from 2.7 min (2 atoms, 2,025 k-points) to 6.8 min (4 atoms, 1,125 k-points) on 16 vCPUs (Intel Xeon), summing to 13 min.", "VASP, LAK single point with band energies (2 atoms, 2,250 k-points, bands at 155 k-points, spin-polarised): 2.0 min on 16 vCPUs (Intel Xeon).", "Together these used 8.7 vCPU-hours."]}}